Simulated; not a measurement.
{"formula": "Ho2NiB4O10", "space_group": "P2_1/c", "property": "lattice thermal conductivity", "of": {"temperature_K": 600}, "method": {"name": "the phonons' Boltzmann equation with three-phonon, four-phonon and isotope scattering but none by spins, and wave-like tunnelling between branches, on forces from r²SCAN+U", "program": "Our DFT code, phono3py 4.13 and FourPhonon 1.3, with our own scripts for the force constants", "known_error": "In our test of r²SCAN near 300 K on 44 crystals that are bonded in three dimensions, it lay typically 13% above single crystals' measured values and 50% above polycrystals', and one in ten was off by a factor of 2. None of those was a metal or a magnet, or held hydrogen."}, "notes": ["The conductivity is a mean over directions, for the perfect lattice as it is at 0 K, whether or not that survives to this temperature.", "The force constants were fitted to the forces in 70 randomly displaced supercells, with Born charges found by perturbation theory in our DFT code with PBEsol+U, on the crystal as relaxed in that, with a U of 6.2 eV on Ni.", "The forces are those of the ferromagnetic state that was calculated, at 0 K. Heat that the spins carry is left out, and so is their scattering of phonons. That scattering would lower the lattice's part, above all where the spins are disordered. In our test at 300 K, MnF₂, MnO and MnTe, and NiO and Fe₂O₃ with a U, came out at 0.7 to 1.4 times their measured conductivities, but Cr₂O₃ at 3.4 times.", "The strongest bonds set the cubic forces' share, which says little of a loosely held atom.", "The carriers' medians are weighted by the heat that each mode carries, and that of the free path needn't be the product of the other two. These medians follow whichever modes still carry the heat, so more scattering can raise them.", "Branches are counted from the lowest at each wavevector.", "The phonons' mesh has 135 wavevectors, and a listed mode's share of the heat is that of all its equivalent wavevectors together. The modes nearest Γ also stand for the longer waves that the mesh misses, so their shares, and those of the lowest frequencies, depend on the mesh.", "Tunnelling between branches is in the conductivity, and is left out of the shares of the heat and of the medians.", "The 4f levels of Ho, which scatter phonons and hold heat in a real crystal, are left out.", "The heat capacity and the diffusivity too are the vibrations' alone.", "Wavevectors q are in the reciprocal axes of the conventional cell.", "Our tests of these vibrations against measurement had no crystal with a partly filled 4f shell in the core.", "The remaining notes are on the crystal's structure and ground state.", "Ho is calculated as trivalent, with its 4f electrons held in the core, so their moment and levels are left out. Its PAW file is pslibrary's, regenerated with an added f projector that was set by agreement with VASP.", "In our tests on oxides of divalent Mn or Ni, the gap in r²SCAN with a U was mostly too narrow, by up to 1.8 eV.", "r²SCAN+U can choose the wrong magnetic order, or give one to a crystal that really has none."], "caution": "The crystal's structure or ground state is in some doubt; see the notes after the results.", "structure": {"cell": {"a": 4.499, "b": 7.205, "c": 9.343, "beta": 91.28}, "sites": [["Ho", "4e", 0.0039, 0.1014, 0.6654], ["Ni", "2a", 0, 0, 0], ["B", "4e", 0.4633, 0.0961, 0.161], ["B", "4e", 0.472, 0.7349, 0.0849], ["O", "4e", 0.2231, 0.5965, 0.3334], ["O", "4e", 0.2502, 0.6079, 0.0392], ["O", "4e", 0.3217, 0.5925, 0.6427], ["O", "4e", 0.3259, 0.1702, 0.295], ["O", "4e", 0.3319, 0.2068, 0.0373]], "relaxed_in": "r²SCAN+U (U = 2.4 eV on Ni)", "starting_structure": "a measured one from the Crystallography Open Database"}, "values": {"conductivity_W_per_m_K": 5.4, "conductivity_by_axis_W_per_m_K": {"a": 5.3, "b": 5.2, "c": 5.7}, "isotopically_pure_conductivity_W_per_m_K": 5.5, "conductivity_in_100_nm_grains_W_per_m_K": 3.9, "conductivity_by_axis_within_one_100_nm_grain_W_per_m_K": {"a": 3.5, "b": 3.6, "c": 4.6}, "frequency_below_which_heat_is_carried_in_100_nm_grains_cm-1": {"50%": 86, "90%": 680}, "percent_of_heat_by_the_lowest_three_branches_in_100_nm_grains": 58, "lattice_thermal_diffusivity_mm2_per_s": 1.4, "isochoric_heat_capacity_MJ_per_m3_K": 3.92, "heat_carriers": {"median_free_path_nm": 32, "median_speed_km_per_s": 3.7, "median_lifetime_ps": 9.4, "percent_of_heat_capacity_that_carries_half_the_heat": 0.34}, "frequency_below_which_heat_is_carried_cm-1": {"50%": 66, "90%": 509}, "percent_of_heat_by_frequency_cm-1": {"0 to 100": 70, "100 to 200": 11, "200 to 300": 3, "300 to 400": 3, "400 to 500": 2, "500 to 600": 2, "600 to 700": 2, "700 to 800": 1, "800 to 900": 2, "over 900": 4}, "percent_of_heat_by_branch": {"1": 26, "2": 28, "3": 17, "4": 2, "5": 3, "6": 1, "7 to 102": 24}, "modes_that_carry_the_most_heat": [{"branch": 3, "at": "q = (1/9, 0, 0)", "equivalent_wavevectors": 2, "frequency_cm-1": 61, "speed_km_per_s": 7.1, "lifetime_ps": 24, "percent_of_heat": 7.6}, {"branch": 1, "at": "q = (1/9, 1/5, 0)", "equivalent_wavevectors": 4, "frequency_cm-1": 51, "speed_km_per_s": 3.8, "lifetime_ps": 39, "percent_of_heat": 7.3}, {"branch": 3, "at": "q = (0, 1/5, 0)", "equivalent_wavevectors": 2, "frequency_cm-1": 66, "speed_km_per_s": 6.6, "lifetime_ps": 16, "percent_of_heat": 5.3}, {"branch": 2, "at": "q = (0, 1/5, 0)", "equivalent_wavevectors": 2, "frequency_cm-1": 41, "speed_km_per_s": 4.2, "lifetime_ps": 31, "percent_of_heat": 4.2}, {"branch": 1, "at": "q = (0, 0, 1/3)", "equivalent_wavevectors": 2, "frequency_cm-1": 52, "speed_km_per_s": 4.0, "lifetime_ps": 21, "percent_of_heat": 3.7}, {"branch": 2, "at": "q = (1/9, 1/5, 0)", "equivalent_wavevectors": 4, "frequency_cm-1": 55, "speed_km_per_s": 4.0, "lifetime_ps": 17, "percent_of_heat": 3.4}, {"branch": 2, "at": "q = (1/9, 0, 0)", "equivalent_wavevectors": 2, "frequency_cm-1": 37, "speed_km_per_s": 4.4, "lifetime_ps": 27, "percent_of_heat": 3.3}, {"branch": 2, "at": "q = (0, 0, 1/3)", "equivalent_wavevectors": 2, "frequency_cm-1": 53, "speed_km_per_s": 4.2, "lifetime_ps": 15, "percent_of_heat": 2.9}], "heat_capacity_weighted_anharmonic_linewidth_percent_of_frequency": 2.1, "cubic_forces_at_classical_thermal_displacements_percent_of_harmonic": 15, "four_phonon_percent_of_heat_carrying_phonons_scattering": 7, "tunnelling_percent_of_conductivity": 17}, "ground_state": {"method": "r²SCAN+U", "program": "our DFT code", "energy_above_hull_meV_per_atom": 0, "magnetic_order_without_4f_moments": "ferromagnetic", "kind_of_order_is_decided_in_this_method": false}, "notes_on_the_results": {"notes": ["The conductivity would be 6% higher without four-phonon scattering, and unchanged in the relaxation-time approximation.", "Our own correction for the longest sound waves, which phono3py's mesh samples poorly, gives 17% of the conductivity.", "The grains' walls are taken to scatter every phonon. The conductivity in grains includes 0.90 W/(m K) of tunnelling, which was calculated again with the walls' scattering added to the modes' widths. The values by axis within one grain include tunnelling.", "Tunnelling isn't calculated again for the mean values without four-phonon scattering and with one isotope of each element, but is held at 0.90 W/(m K).", "By the fitted force constants, the lowest optical mode at Γ is 105 cm⁻¹, with 95% of its kinetic energy on Ho; and the lowest mode of the waves that double the cell, at q = (0, 0, 1/2), is 74 cm⁻¹, moving the atoms mostly along b, with 69% of its kinetic energy on Ho and 18% on O. A mode can be low because its atoms are heavy, so these shares needn't show which atom is held most loosely.", "A separate calculation of its harmonic spectrum, by frozen waves, found no imaginary mode at its own wavevectors.", "The remaining notes are on the crystal's structure and ground state.", "The magnetic order is undecided, since the lowest states are too close to rank with confidence.", "The gap depends on the order: in r²SCAN+U and on the same k-points, another state, with opposed spins and no net moment, has a gap that is 0.09 eV wider."]}, "run_times": {"this_property": ["Drawing of randomly displaced supercells: 6 s on 4 vCPUs (AMD EPYC).", "Our DFT code, r²SCAN+U single point, 74 runs (spin-polarised): from 14 s (102 atoms, 3 k-points) to 1.7 min (170 atoms, 6 k-points) on 16 vCPUs (AMD EPYC), summing to 48 min.", "Our DFT code, PBEsol+U single point (34 atoms, 36 k-points, spin-polarised): 36 s on 4 vCPUs (AMD EPYC).", "Our DFT code, PBEsol+U single point (34 atoms, 120 k-points, spin-polarised): 38 s on 16 vCPUs (AMD EPYC).", "Our DFT code, PBEsol+U relaxation (34 atoms, 36 k-points, spin-polarised, 6 steps): 61 s on 16 vCPUs (AMD EPYC).", "Our DFT code, PBEsol+U single point with band energies, 3 runs (34 atoms, 120 k-points, spin-polarised): from 41 s (bands at 55 k-points) to 62 s (bands at 90 k-points) on 16 vCPUs (AMD EPYC), summing to 2.4 min.", "Our DFT code, PBEsol+U DFPT permittivity and Born charges with their ground state (34 atoms, 36 k-points, 144-point k-mesh for the field's response in a reduced basis, spin-polarised): 5.0 min on 16 vCPUs (AMD EPYC).", "phono3py and FourPhonon, phonon Boltzmann transport with three-phonon scattering and randomly sampled four-phonon processes, after a fit of force constants to given forces (34 atoms, 135 three-phonon q-points): 10 min on 16 vCPUs (AMD EPYC).", "Together these used 18 vCPU-hours."]}}